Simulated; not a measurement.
{"formula": "CuInS2", "space_group": "I-42d", "property": "an insulator's quasiparticle gap, as photoemission measures it", "method": {"name": "G₀W₀, starting from the crystal as relaxed in r²SCAN", "program": "dft", "settings": {"start": "r²SCAN"}, "as_run": ["G₀W₀ from r²SCAN, by the DFT code, on the structure that r²SCAN relaxed in the DFT code, with the screening's full dependence on frequency and without spin–orbit coupling or phonons."], "by_quantity": ["band gap, least direct gap: G₀W₀ from r²SCAN"], "in_general": "One step of many-body perturbation theory corrects a starting functional's band edges for screened exchange and correlation. Excitons, phonons and spin–orbit coupling, which usually lower absorption edges, are left out. Started from r²SCAN it averaged 0.1 eV above 24 simple solids' measured gaps, and started from HSE06 0.3, scattering by 0.2. Those tests extrapolated the basis, where this calculation takes the DFT code's correction for it, and their errors needn't hold where compact d or f levels form a band edge. The DFT code calculates the quasiparticle levels. Our own scripts extrapolate them in k-points, apply the DFT code's correction for the incomplete basis, interpolate the corrections onto the crystal's denser bands, and for heavy atoms may estimate spin–orbit coupling from its effect in r²SCAN."}, "notes": ["G₀W₀ from r²SCAN, by the DFT code, on the structure that r²SCAN relaxed in the DFT code, with the screening's full dependence on frequency and without spin–orbit coupling or phonons."], "caution": "Some of these results are doubtful; see the notes after them.", "structure": {"cell": {"a": 5.521, "c": 11.132}, "sites": [["Cu", "4a", 0, 0, 0], ["In", "4b", 0, 0, 0.5], ["S", "8d", 0.2217, 0.25, 0.125]], "relaxed_in": "r²SCAN", "starting_structure": "a measured one from the Crystallography Open Database"}, "values": {"band_gap_by_G₀W₀_from_r²SCAN_in_eV": 1.0, "least_direct_gap_by_G₀W₀_from_r²SCAN_in_eV": 1.0, "excess_of_the_least_direct_gap_over_the_band_gap_by_G₀W₀_from_r²SCAN_in_eV": 0}, "notes_on_the_results": {"notes": ["Band gap by G₀W₀: 1.00 eV, direct, at Γ.", "In r²SCAN, G₀W₀'s two edge states lie 0.38 eV apart. With bare exact exchange in place of r²SCAN's exchange and correlation they would lie 9.1 eV apart, so screening takes back 8.1 eV. The quasiparticles' weights Z are 0.65 at the top and 0.72 at the bottom.", "Convergence: 75 k-points, with the screening and the empty bands cut off at 100 eV, give an unconverged 0.51 eV between the final edge states. Extrapolating the mesh, from 32 and 75 points, changes that by +0.07 eV. The DFT code's own correction for the incomplete basis, taken from two further runs on that finer mesh, one without it and one with it and with the program's own choice of bands and screening cutoff, changes those states' separation by +0.42 eV. The numerical error is about ±0.26 eV, mostly from the basis. That error's share from the basis isn't measured for this crystal, but is taken as 40% of the correction, and at least 0.25 eV.", "The compact d levels of Cu converge very slowly with the basis in GW, so where they form a band edge, the gap rests on the DFT code's correction for that basis, and may be off by a few tenths of an eV. Spin–orbit coupling narrows r²SCAN's gap by 0.03 eV, and with its effect on each edge G₀W₀ would give about 0.97 eV."], "on_the_method": {"caveats": ["The compact d levels of Cu converge very slowly with the basis in GW, so where they form a band edge, the gap rests on the DFT code's correction for that basis, and may be off by a few tenths of an eV.", "The numerical error is about ±0.26 eV, mostly from the basis. That error's share from the basis isn't measured for this crystal, but is taken as 40% of the correction, and at least 0.25 eV."], "uncertainty_of_the_calculation": {"band gap": "0.26 eV"}}}, "run_times": {"this_calculation": ["G₀W₀@r²SCAN quasiparticle energies with their ground state (8 atoms, 32 k-points, 429 bands, 100 eV screening cutoff): 3.6 min on 4 vCPUs (Intel Xeon).", "G₀W₀@r²SCAN quasiparticle energies with their ground state (8 atoms, 75 k-points, 429 bands, 100 eV screening cutoff): 2.5 min on 16 vCPUs (AMD EPYC).", "G₀W₀@r²SCAN quasiparticle energies without the basis correction, with their ground state (8 atoms, 75 k-points, 429 bands, 100 eV screening cutoff): 78 s on 4 vCPUs (Intel Xeon).", "G₀W₀@r²SCAN quasiparticle energies with the basis correction, with their ground state (8 atoms, 75 k-points, 267 bands, 100 eV screening cutoff): 74 s on 4 vCPUs (Intel Xeon).", "r²SCAN single point with band energies (8 atoms, 147 k-points, bands at 11 k-points): 11 s on 4 vCPUs (Intel Xeon).", "r²SCAN+SOC single point with band energies (8 atoms, 5×5×5 k-mesh, with a search for the band edges over many further k-points): 25 s on 16 vCPUs (AMD EPYC).", "Together these used 72 vCPU-minutes."]}}